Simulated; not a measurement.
{"formula": "ZnFeP2O7", "space_group": "P-1", "property": "magnetic ground state among collinear orders", "method": {"name": "r²SCAN+U (U = 2.5 eV on Fe)", "program": "dft", "known_error": "On oxides and halides with a U in our tests, it told rightly whether a magnet has a net moment or is an antiferromagnet in 158 of 184, missed measured ordered moments by 0.3 μB on average, and gave an order to 10 of 11 that really have none. Its competing phases and elements may have used any of our builds. Put on one zero, their energies agreed within 0.13 meV per atom in nine of ten, but about one magnetic run in fifty ended in another state."}, "notes": ["The moments are spins alone, and a site's is that within a sphere whose radius is about 0.4 of its atom's shortest bond.", "A label such as O6 counts that element's sites, in the structure's order.", "In our tests on oxides, the gap in r²SCAN with a U missed measured ones by 0.5 eV on average, and was about as often too wide as too narrow."], "caution": "Some of these results are doubtful; see the notes after them.", "structure": {"cell": {"a": 6.124, "b": 6.726, "c": 7.044, "alpha": 77.05, "beta": 64.69, "gamma": 79.52}, "sites": [["Zn", "2i", 0.192, 0.1667, 0.3827], ["Fe", "2i", 0.4102, 0.306, 0.695], ["P", "2i", 0.1443, 0.6333, 0.1944], ["P", "2i", 0.2667, 0.8194, 0.7432], ["O", "2i", 0.0912, 0.9295, 0.6426], ["O", "2i", 0.1121, 0.3349, 0.6295], ["O", "2i", 0.0965, 0.7544, 0.9869], ["O", "2i", 0.22, 0.4125, 0.1636], ["O", "2i", 0.3222, 0.7445, 0.2158], ["O", "2i", 0.4005, 0.6292, 0.6464], ["O", "2i", 0.4481, 0.9595, 0.7254]], "relaxed_in": "r²SCAN+U (U = 2.5 eV on Fe)", "starting_structure": "a calculated one from the Materials Project"}, "values": {"magnetic_order": "antiferromagnetic", "kind_of_order_is_decided_in_this_method": true, "net_moment_μB_per_formula_unit": 0.0, "site_moments_μB": {"Fe": [3.36, -3.36], "O6": [0.05, -0.05]}, "list_of_orders": [{"order": "the ground state's order (spins opposed in none of the Fe–Fe pairs at 3.29 Å, all at 5.15 Å, none at 5.58 Å and none at 5.68 Å)", "energy_meV_per_magnetic_atom": -1.9}, {"order": "spins opposed in none of the Fe–Fe pairs at 3.29 Å, all at 5.15 Å, all at 5.58 Å and all at 5.68 Å", "energy_meV_per_magnetic_atom": -1.9}, {"order": "spins opposed in none of the Fe–Fe pairs at 3.29 Å, none at 5.15 Å, all at 5.58 Å and none at 5.68 Å", "energy_meV_per_magnetic_atom": -1.0}, {"order": "spins opposed in none of the Fe–Fe pairs at 3.29 Å, none at 5.15 Å, none at 5.58 Å and all at 5.68 Å", "energy_meV_per_magnetic_atom": -1.0}, {"order": "parallel spins", "energy_meV_per_magnetic_atom": 0}, {"order": "spins opposed in all of the Fe–Fe pairs at 3.29 Å, none at 5.15 Å, none at 5.58 Å and none at 5.68 Å", "energy_meV_per_magnetic_atom": 0.1}]}, "ground_state": {"method": "r²SCAN+U", "program": "dft", "energy_above_hull_meV_per_atom": 20}, "notes_on_the_results": {"notes": ["By their coarse meshes of k-points, the list's energies can be several meV off.", "Another structure of this formula, one from the Materials Project in space group P2_1/c, lies 18 meV per atom below the crystal.", "Spins are parallel out to 3.29 Å, and opposed in all of the Fe–Fe pairs at 5.15 Å and in none at 5.58 Å. The spins form alternating (−1 1 1) layers, 3.1 Å apart.", "This is the lowest state found from 17 collinear starts. The list's distances and energies, per Fe, are from rougher runs with fewer k-points, on the structure relaxed from parallel spins. With the full k-points, and relaxed only where that promised a gain, this state lies 1.9 meV per Fe below parallel spins. Relaxing this order promised next to no gain, so its structure is the one to which the parallel start relaxed. The list leaves out further states, from −0.9 up.", "The electrons with a U may settle in several states, and this is the lowest that a search found in this cell."]}}